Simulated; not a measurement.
{"material": "amorphous SiO₂/largely crystalline HfO₂ with an oxide layer of Al", "family": "dipole layers between amorphous silica and largely crystalline hafnia", "design": {"dopant": "Al", "codopant": null, "share": 50}, "added_cations_1e14_per_cm2": {"Al": 7.26}, "method": "Learned potentials made this structure. NEP89 quenched the two films, and PET-MAD relaxed them, and then, with every mass set to 25 u, melted the middle of the stack at 5000 K, held it at 3200 K for 4.5 ps, cooled it to 1400 K in 9 ps and then to 100 K, and relaxed it. r²SCAN at 500 eV (PAW, Γ point, dipole correction) then relaxed it for up to 12 steps, towards 0.12 eV/Å. Atoms tagged 0 stayed where the potentials put them, and those tagged 2 moved as one body. The undoped stacks' and crystalline oxides' values were calculated beforehand in the DFT code, with the same PAW files. A threshold shift is the vacuum step of a blank, which is the same stack with a layer of HfO₂, less this stack's.", "check_against_measurements": "This method missed its check: for six elements, differences between mean shifts were 0.32 V off, where 0.25 was allowed and predicting no change gives 0.44. That supports a large change's direction, and not its size. The other quantities are unchecked. Measured with Al alone, in other stacks: +40 mV for each 10¹⁴/cm² (Suarez-Segovia et al., IEEE Electron Device Letters), and +0.12 V for 0.56 nm of its oxide (Zheng et al., IEEE Transactions on Electron Devices, 2022).", "limits": "There is no silicon channel, gate metal or fixed charge, and the layer was put at the interface by hand. The potentials have no explicit long-range electrostatics. PET-MAD's energies favour large dipoles more than r²SCAN's do, so it probably exaggerates differences between layers. The slab's free faces can set its gap. The melt's height is fixed by an assumed volume for each oxide, which the added thickness mostly repeats.", "note": "This is one small glass. Its step scatters from glass to glass by 0.6 to 1.2 V, depending on the layer, so only the mean of many is a prediction. A state's shares are as the DFT code divides it among the atoms, and another division would give other shares.", "zero_of_the_shifts": "The blank only adds HfO₂ to HfO₂, which should shift nothing, yet its vacuum step lies 0.26 ± 0.05 V from that of the stack with no layer, for an unknown cause. So the zero of these shifts is unsure by about that much, and those from the blank were mostly more negative than the measured ones.", "threshold_shift_of_all_cells_V": {"mean": 0.183, "standard_error": 0.08, "cells": 128, "mean_from_the_stack_with_no_layer": 0.448}, "r2SCAN": {"vacuum_step_hafnia_less_silica_eV": -1.128, "slab_gap_eV": 4.115, "highest_filled_state_shares": {"Si": 0.0, "O": 0.96, "Hf": 0.04, "Al": 0.0}, "lowest_empty_state_shares": {"Si": 0.0, "O": 0.39, "Hf": 0.59, "Al": 0.01}, "threshold_shift_V": -0.477, "largest_force_left_eV_per_angstrom": 0.095, "dopants": {"Al": {"effective_coordination_number": 4.03, "oxygen_bond_angstrom": 1.779, "share_of_its_oxygens_on_Si": 0.42, "share_of_its_oxygens_on_Hf": 0.54}}, "Si_O_Si_bridges": 40, "oxygens_on_one_Si": 16, "O_O_bonds": 0}, "structure_from_the_learned_potentials": {"cell_angstrom": [10.5, 10.5, 29.0], "elements": "Si Si O O Si O O Si O Si Si Si O O O O Si Si O O O O Si O O O O O Si O Si O O O O O Si O Si O Si O O O O O O O O O Si O Si Si Si Si O Si O O O O O Si Si O O O O O O Si O Hf O Hf O O O O O O O O O Hf O Hf Hf O O O O O O Hf Hf O Hf Hf O O O O O O Hf Hf O Hf Hf Hf O O Hf O Hf O O Hf O Hf O O Hf Hf O Hf O O O O O O Hf O O O O Hf O Hf O O O O O Al Al O O Al O O O O Al O Al O O Al Al Al", "tags": "01100001000110100010110101011010010101101011100000010111000111101101010122212111112121121221121211112112222111212221222222221211222111221122111111111111111111111111", "positions_angstrom": [[4.136, 7.156, 6.678], [6.421, 0.857, 14.406], [7.738, 2.943, 11.568], [8.192, 3.64, 8.996], [0.783, 10.255, 6.33], [3.46, 0.611, 9.362], [5.888, 6.121, 8.896], [2.736, 7.047, 14.118], [10.328, 5.417, 8.274], [1.398, 2.364, 6.823], [1.23, 7.497, 6.249], [8.571, 5.063, 17.257], [7.779, 7.145, 12.168], [1.045, 3.868, 6.399], [2.551, 2.973, 10.532], [9.166, 0.664, 9.195], [3.33, 0.616, 7.754], [4.938, 7.411, 9.293], [3.511, 8.529, 14.456], [4.761, 0.127, 7.215], [0.938, 4.582, 12.35], [6.331, 4.601, 13.084], [5.347, 4.935, 7.874], [3.085, 0.032, 12.064], [4.253, 4.158, 8.783], [7.308, 1.539, 15.605], [7.31, 9.97, 7.431], [1.478, 6.447, 10.133], [9.095, 7.877, 11.511], [4.71, 5.647, 6.558], [8.764, 3.546, 10.489], [0.608, 2.029, 8.204], [0.932, 1.259, 5.694], [1.033, 0.529, 10.421], [3.703, 7.352, 8.236], [3.461, 4.927, 11.422], [5.804, 9.42, 7.499], [5.266, 3.111, 11.028], [10.025, 5.302, 12.342], [8.168, 1.87, 7.049], [0.03, 1.448, 9.598], [9.794, 10.191, 6.926], [9.28, 10.094, 14.96], [2.714, 3.003, 13.188], [2.454, 7.261, 12.536], [0.265, 6.257, 5.805], [1.03, 7.616, 7.878], [5.348, 8.243, 6.431], [2.071, 10.156, 7.348], [5.714, 8.797, 9.003], [7.937, 3.423, 7.422], [10.103, 2.658, 10.559], [8.584, 0.428, 7.673], [2.53, 10.423, 10.556], [3.986, 3.788, 10.322], [2.604, 7.362, 10.911], [6.418, 3.913, 7.246], [10.377, 4.962, 6.712], [2.784, 7.264, 5.821], [4.235, 7.264, 10.716], [9.298, 9.366, 12.094], [9.241, 5.022, 10.964], [6.017, 1.932, 13.284], [0.256, 6.779, 9.043], [2.299, 3.856, 11.924], [10.299, 6.963, 12.374], [2.973, 2.084, 7.125], [9.581, 7.573, 9.94], [0.846, 8.879, 5.478], [8.928, 7.503, 14.65], [8.918, 4.305, 6.468], [6.303, 3.188, 12.284], [3.564, 0.373, 23.458], [10.184, 7.37, 21.994], [6.05, 2.121, 21.694], [3.772, 5.539, 19.165], [6.048, 5.62, 21.701], [8.532, 6.67, 17.647], [7.479, 9.255, 16.626], [10.221, 4.954, 17.347], [4.625, 3.844, 19.832], [1.317, 6.988, 14.923], [0.799, 9.119, 21.702], [3.798, 4.864, 17.219], [0.797, 5.621, 21.707], [8.606, 9.298, 19.457], [7.814, 0.598, 18.636], [2.271, 2.122, 23.086], [7.445, 6.02, 13.89], [8.813, 3.87, 23.462], [8.774, 2.126, 21.498], [4.291, 7.395, 19.77], [10.02, 0.441, 19.907], [3.526, 2.128, 21.502], [7.898, 3.757, 18.116], [10.184, 3.871, 21.991], [8.909, 2.21, 19.319], [4.734, 8.617, 17.249], [3.595, 1.977, 19.381], [0.99, 0.151, 18.388], [6.049, 9.12, 21.699], [2.228, 0.302, 19.897], [4.952, 2.231, 17.779], [3.525, 9.119, 21.505], [3.562, 3.87, 23.46], [8.771, 5.62, 21.506], [2.27, 5.619, 23.091], [0.257, 7.273, 18.116], [7.482, 4.989, 15.994], [3.641, 9.244, 19.273], [2.27, 9.119, 23.089], [8.6, 0.458, 16.656], [8.813, 0.373, 23.452], [8.811, 7.37, 23.464], [7.519, 9.119, 23.087], [9.967, 7.626, 19.803], [10.187, 0.371, 21.985], [6.372, 3.869, 23.512], [3.521, 5.62, 21.504], [7.521, 2.122, 23.082], [3.561, 7.37, 23.459], [4.937, 0.371, 21.988], [6.374, 0.372, 23.512], [1.121, 3.869, 23.518], [5.804, 3.973, 17.198], [7.519, 5.619, 23.089], [0.895, 9.285, 13.61], [3.785, 1.628, 16.103], [1.124, 0.372, 23.512], [1.121, 7.373, 23.522], [6.371, 7.371, 23.514], [1.666, 5.892, 18.793], [4.796, 0.278, 19.824], [5.802, 5.777, 18.186], [4.933, 3.87, 21.987], [8.773, 9.117, 21.504], [10.157, 3.713, 19.806], [1.799, 8.684, 18.32], [0.799, 2.122, 21.699], [4.934, 7.368, 21.988], [4.861, 3.365, 15.493], [6.516, 7.564, 17.572], [6.939, 8.361, 19.254], [2.129, 3.164, 18.794], [6.29, 7.666, 15.11], [3.594, 5.79, 14.538], [6.988, 9.985, 13.817], [10.036, 10.448, 13.358], [4.955, 8.881, 15.491], [9.128, 4.993, 13.624], [2.531, 0.697, 14.744], [7.835, 8.864, 14.894], [2.844, 0.703, 17.59], [2.239, 3.049, 15.682], [10.069, 1.609, 17.638], [9.902, 9.318, 17.786], [2.558, 9.892, 13.583], [5.075, 0.219, 15.243], [0.832, 4.286, 18.63], [2.265, 8.837, 10.335], [0.145, 1.547, 13.552], [1.609, 2.14, 14.214], [3.395, 4.409, 15.546], [0.053, 7.764, 14.014]]}, "structure_after_r2SCAN": {"cell_angstrom": [10.5, 10.5, 29.0], "elements": "Si Si O O Si O O Si O Si Si Si O O O O Si Si O O O O Si O O O O O Si O Si O O O O O Si O Si O Si O O O O O O O O O Si O Si Si Si Si O Si O O O O O Si Si O O O O O O Si O Hf O Hf O O O O O O O O O Hf O Hf Hf O O O O O O Hf Hf O Hf Hf O O O O O O Hf Hf O Hf Hf Hf O O Hf O Hf O O Hf O Hf O O Hf Hf O Hf O O O O O O Hf O O O O Hf O Hf O O O O O Al Al O O Al O O O O Al O Al O O Al Al Al", "tags": "01100001000110100010110101011010010101101011100000010111000111101101010122212111112121121221121211112112222111212221222222221211222111221122111111111111111111111111", "positions_angstrom": [[4.136, 7.156, 6.678], [6.432, 0.853, 14.222], [7.769, 2.934, 11.537], [8.192, 3.64, 8.996], [0.783, 10.255, 6.33], [3.46, 0.611, 9.362], [5.888, 6.121, 8.896], [2.713, 7.12, 14.061], [10.328, 5.417, 8.274], [1.398, 2.364, 6.823], [1.23, 7.497, 6.249], [8.626, 5.138, 17.042], [7.766, 7.178, 12.05], [1.045, 3.868, 6.399], [2.53, 2.999, 10.506], [9.166, 0.664, 9.195], [3.33, 0.616, 7.754], [4.938, 7.411, 9.293], [3.502, 8.584, 14.375], [4.761, 0.127, 7.215], [0.958, 4.637, 12.352], [6.328, 4.621, 12.956], [5.347, 4.935, 7.874], [3.131, 0.045, 12.019], [4.253, 4.158, 8.783], [7.344, 1.56, 15.376], [7.31, 9.97, 7.431], [1.478, 6.445, 10.121], [9.088, 7.906, 11.43], [4.71, 5.647, 6.558], [8.794, 3.553, 10.471], [0.608, 2.029, 8.204], [0.932, 1.259, 5.694], [1.03, 0.528, 10.426], [3.703, 7.352, 8.236], [3.494, 4.928, 11.405], [5.804, 9.42, 7.499], [5.292, 3.101, 10.926], [10.035, 5.341, 12.3], [8.168, 1.87, 7.049], [0.032, 1.445, 9.591], [9.794, 10.191, 6.926], [9.283, 10.106, 14.744], [2.733, 3.026, 13.139], [2.406, 7.293, 12.488], [0.265, 6.257, 5.805], [1.03, 7.616, 7.878], [5.348, 8.243, 6.431], [2.071, 10.156, 7.348], [5.714, 8.797, 9.003], [7.937, 3.423, 7.422], [10.13, 2.667, 10.543], [8.584, 0.428, 7.673], [2.533, 10.426, 10.536], [3.981, 3.779, 10.304], [2.593, 7.384, 10.877], [6.418, 3.913, 7.246], [10.377, 4.962, 6.712], [2.784, 7.264, 5.821], [4.226, 7.278, 10.713], [9.305, 9.403, 11.969], [9.275, 5.034, 10.916], [5.964, 1.932, 13.141], [0.256, 6.779, 9.043], [2.3, 3.893, 11.892], [10.29, 7.002, 12.307], [2.973, 2.084, 7.125], [9.574, 7.588, 9.874], [0.846, 8.879, 5.478], [8.923, 7.532, 14.525], [8.918, 4.305, 6.468], [6.309, 3.198, 12.188], [3.673, 0.488, 23.19], [10.293, 7.486, 21.727], [6.159, 2.236, 21.427], [3.841, 5.657, 18.96], [6.156, 5.735, 21.434], [8.585, 6.737, 17.439], [7.508, 9.322, 16.442], [10.271, 5.007, 17.064], [4.738, 3.944, 19.556], [1.302, 7.1, 14.892], [0.907, 9.234, 21.434], [3.871, 4.962, 17.022], [0.905, 5.737, 21.44], [8.718, 9.39, 19.209], [7.908, 0.694, 18.401], [2.38, 2.237, 22.819], [7.414, 6.056, 13.773], [8.921, 3.985, 23.195], [8.882, 2.241, 21.231], [4.382, 7.512, 19.524], [10.119, 0.538, 19.643], [3.635, 2.243, 21.235], [7.958, 3.841, 17.912], [10.292, 3.986, 21.724], [9.008, 2.31, 19.07], [4.791, 8.7, 17.084], [3.671, 2.077, 19.142], [1.084, 0.243, 18.136], [6.157, 9.235, 21.431], [2.291, 0.416, 19.665], [5.034, 2.29, 17.552], [3.633, 9.234, 21.238], [3.671, 3.986, 23.193], [8.879, 5.735, 21.238], [2.379, 5.735, 22.823], [0.361, 7.382, 17.834], [7.489, 5.064, 15.817], [3.726, 9.359, 19.01], [2.378, 9.234, 22.822], [8.663, 0.52, 16.442], [8.921, 0.488, 23.185], [8.92, 7.486, 23.197], [7.628, 9.234, 22.819], [10.087, 7.742, 19.532], [10.296, 0.486, 21.718], [6.48, 3.985, 23.244], [3.63, 5.735, 21.237], [7.63, 2.237, 22.815], [3.67, 7.485, 23.192], [5.045, 0.486, 21.72], [6.482, 0.488, 23.244], [1.23, 3.984, 23.25], [5.84, 4.062, 17.039], [7.628, 5.734, 22.822], [0.911, 9.334, 13.482], [3.867, 1.706, 15.904], [1.232, 0.487, 23.245], [1.23, 7.488, 23.254], [6.48, 7.486, 23.247], [1.735, 5.987, 18.507], [4.882, 0.386, 19.573], [5.858, 5.864, 18.02], [5.042, 3.986, 21.719], [8.882, 9.232, 21.236], [10.255, 3.812, 19.528], [1.882, 8.789, 18.064], [0.908, 2.238, 21.431], [5.042, 7.484, 21.721], [4.897, 3.449, 15.311], [6.585, 7.637, 17.42], [7.055, 8.437, 19.072], [2.211, 3.267, 18.556], [6.296, 7.694, 14.954], [3.57, 5.85, 14.411], [6.963, 9.973, 13.631], [10.066, 10.499, 13.185], [4.99, 8.923, 15.335], [9.114, 5.032, 13.557], [2.495, 0.742, 14.674], [7.844, 8.9, 14.723], [2.969, 0.759, 17.396], [2.256, 3.113, 15.59], [10.15, 1.694, 17.362], [9.976, 9.413, 17.504], [2.562, 9.943, 13.525], [5.087, 0.244, 15.064], [0.915, 4.377, 18.33], [2.258, 8.849, 10.289], [0.159, 1.599, 13.422], [1.589, 2.193, 14.152], [3.418, 4.456, 15.391], [0.043, 7.84, 13.928]]}, "run_times": ["melt and quench of 2 cells with the learned potential PET-MAD, 64 runs (164 atoms): 2,243 to 5,578 s each on 4 vCPUs (AMD EPYC, Intel Xeon).", "r²SCAN relaxation, 128 runs (164 atoms): 92 to 671 s each on 16 vCPUs (AMD EPYC, Intel Xeon).", "HSE06 single point, 4 runs (164 atoms): 344 to 856 s each on 16 vCPUs (AMD EPYC, Intel Xeon)."]}